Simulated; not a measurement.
{"formula": "BeSe", "space_group": "P6_3mc", "property": "point defect", "of": {"defect": "Mg on Be's site"}, "method": {"name": "HSE06 supercell at one k-point, with the atoms held where r²SCAN left them after a search in PBEsol, and corrected for its size", "program": "VASP 6.6.1, with our DFT code for the band gap and the permittivities, and pydefect 0.10.1 for the correction"}, "notes": ["Charges from +2 to −2 were calculated, in a supercell of 56 atoms whose images lie 9.6 Å apart. There, at one mean-value k-point, away from Γ, VASP relaxed 15 defect structures with PBEsol, and then, with r²SCAN, the best at each charge that the defect held. A relaxation stops, often at its first step in the second functional, once it is predicted to gain under 4 meV more in the first or 8 meV in the second, and that gain is counted. One that runs out of steps may have up to 50 meV left. The size correction (after Kumagai and Oba) uses a static permittivity of 7.3 to 7.7 by axis.", "VASP then ran HSE06 on one of the defect's structures and on the perfect cell, with the atoms held. Those are the states that were stable in r²SCAN or might become so, and the hybrid hasn't tested any other charge. The valence-band top is the perfect cell's highest level, moved by r²SCAN's step from its k-point to the true top, and the gap of 4.1 eV is HSE06's by our DFT code.", "An electron that might trap itself beside it wasn't sought. Only the nearest neighbours are listed, so longer bonds may be left out.", "The remaining notes are on the crystal's structure and ground state.", "The gap in r²SCAN is typically 20 to 30% too narrow, by our tests."], "caution": "Some of these results are doubtful; see the notes after them.", "values": {"host_band_gap_eV": 4.12, "stable_charges": [0], "transition_levels": []}, "structure": {"cell": {"a": 3.64, "c": 6.004}, "sites": [["Be", "2b", "1/3", "2/3", 0], ["Se", "2b", "1/3", "2/3", 0.3738]], "relaxed_in": "r²SCAN", "starting_structure": "a calculated one from the Alexandria database"}, "ground_state": {"method": "r²SCAN", "program": "our DFT code", "energy_above_hull_meV_per_atom": 7, "magnetic_order": "none"}, "notes_on_the_results": {"notes": ["The defect is neutral at every Fermi level, with no level found in the gap. No positive state was found to be stable in the gap. No negative state was found to be stable in the gap.", "Counting from the valence-band top, the study from r²SCAN's energies, in the same gap, has no level in the gap.", "At a charge of 0, it has 4 Se at 2.45 Å, where Be had 4 Se at 2.24 Å.", "HSE06 often makes so wide a gap too narrow, by a few tenths of an eV or, in the widest, by over 2 eV, so levels may lie further from one edge or both than is given, and one just inside the true gap may be missed.", "The remaining notes are on the crystal's structure and ground state.", "The crystal lies 7 meV per atom above another structure of this formula, one from the Materials Project in space group F-43m."], "on_the_method": {"known_error": "This sort of defect wasn't checked systematically, but donors' levels deeper than 0.1 eV were 0.3 eV from measured ones on average, and anion vacancies' 0.5 eV."}}, "run_times": {"this_property": ["Our DFT code, r²SCAN single point (4 atoms, 196 k-points): 4 s on 4 vCPUs (Intel Xeon).", "Our DFT code, HSE06 single point with band energies (4 atoms, 75 k-points, bands at 4 k-points): 7 s on 16 vCPUs (AMD EPYC).", "Our DFT code, r²SCAN single point with band energies (4 atoms, 320 k-points, bands at 4 k-points): 4 s on 4 vCPUs (Intel Xeon).", "Our DFT code, r²SCAN DFPT Γ-point phonons, permittivity and Born charges with their ground state (4 atoms, 196 k-points, further k-points of its own for the field's response): 19 s on 4 vCPUs (AMD EPYC).", "pydefect, finite-size charge corrections, 12 runs: 2 to 3 s each on 4 vCPUs (Intel Xeon), summing to 26 s.", "Its runs, timed or not, include those on the perfect crystal, and the semilocal search for the defect's structures."]}}